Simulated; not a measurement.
{"formula": "MgCoGeO4", "space_group": "Imma", "property": "a calculation that gave no result", "of": {"calculation": "magnetocrystalline anisotropy", "settings": {"functional": "r2SCAN", "self-consistent": false}}, "method": {"name": "magnetocrystalline anisotropy, for the crystal as relaxed in r²SCAN+U (U = 2.3 eV on Co)", "program": "dft"}, "notes": ["The remaining notes are on the crystal's structure and ground state.", "In our tests on oxides, the gap in r²SCAN with a U missed measured ones by 0.5 eV on average, and was about as often too wide as too narrow.", "r²SCAN+U can choose the wrong magnetic order, or give one to a crystal that really has none."], "structure": {"cell": {"a": 5.84, "b": 5.854, "c": 8.58}, "sites": [["Mg", "4e", 0, 0.25, 0.611], ["Co", "4a", 0, 0, 0], ["Ge", "4c", 0.25, 0.25, 0.25], ["O", "8h", 0, 0.0278, 0.2499], ["O", "8i", 0.2409, 0.25, 0.0339]], "relaxed_in": "r²SCAN+U (U = 2.3 eV on Co)", "starting_structure": "a calculated one from the Alexandria database"}, "ground_state": {"method": "r²SCAN+U", "program": "dft", "energy_above_hull_meV_per_atom": 38, "magnetic_order": "antiferromagnetic"}, "notes_on_the_results": {"notes": ["The anisotropy is not settled, since the spins' response to spin–orbit coupling comes out unstable. An unstable response may be the method's fault, or the calculated collinear order may be no minimum."]}, "run_times": {"this_calculation": ["r²SCAN single point with force-theorem magnetic anisotropy, stopped by an error, 3 runs (28 atoms, 32 k-points, spin-polarised): 69 s to 2.2 min each on 16 vCPUs (AMD EPYC), summing to 4.5 min."]}}